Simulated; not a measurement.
{"formula": "BaCrSe2", "space_group": "P4/nmm", "property": "magnetic ground state among collinear orders", "method": {"name": "r²SCAN+rVV10", "program": "dft", "known_error": "On metals of V to Ni other than oxides and halides in our tests, it told rightly whether a magnet has a net moment or is an antiferromagnet in 82 of 96, made strong magnets' net moments 14% too large on average, and gave moments to 13 of 22 that have no magnetic order. Its competing phases and elements may have used any of our builds. Put on one zero, their energies agreed within 0.13 meV per atom in nine of ten, but about one magnetic run in fifty ended in another state."}, "notes": ["The moments are spins alone, and a site's is that within a sphere whose radius is about 0.4 of its atom's shortest bond.", "A label such as Se1 counts that element's sites, in the structure's order.", "Plain r²SCAN's moments in the antiferromagnetic metals that we tested were about right where the measured ones are large, but 1 to 2 μB too high where those are about 2 μB or less. Plain r²SCAN also gives moments, small or large, to many metals that have no magnetic order.", "r²SCAN puts the magnetic metals Cr, Fe and Co too low in energy beside many of their compounds, so this crystal's energy above the hull may be too high."], "caution": "Some of these results are doubtful; see the notes after them.", "structure": {"origin_choice": 2, "cell": {"a": 4.8, "c": 9.439}, "sites": [["Ba", "2c", 0.25, 0.25, 0.3066], ["Cr", "2c", 0.25, 0.25, 0.912], ["Se", "2a", 0.75, 0.25, 0], ["Se", "2c", 0.25, 0.25, 0.6458]], "relaxed_in": "r²SCAN+rVV10", "starting_structure": "a calculated one from the Open Quantum Materials Database"}, "values": {"magnetic_order": "antiferromagnetic", "kind_of_order_is_decided_in_this_method": true, "net_moment_μB_per_formula_unit": 0.0, "site_moments_μB": {"Cr": [3.42, -3.42], "Se1": [0.09, -0.09]}, "list_of_orders": [{"order": "the ground state's order (spins opposed in none of the Cr–Cr pairs at 3.78 Å, none at 4.80 Å and all at 8.49 Å)", "energy_meV_per_magnetic_atom": -2.4}, {"order": "parallel spins", "energy_meV_per_magnetic_atom": 0}, {"order": "spins opposed in all of the Cr–Cr pairs at 3.78 Å, none at 4.80 Å and all at 8.49 Å", "energy_meV_per_magnetic_atom": 49}, {"order": "spins opposed in 1/4 of the Cr–Cr pairs at 3.78 Å, 1/4 at 4.80 Å and 3/4 at 8.49 Å", "energy_meV_per_magnetic_atom": 50}, {"order": "spins opposed in half of the Cr–Cr pairs at 3.78 Å, all at 4.80 Å and half at 8.49 Å", "energy_meV_per_magnetic_atom": 159}]}, "ground_state": {"method": "r²SCAN+rVV10", "program": "dft", "energy_above_hull_meV_per_atom": 35}, "notes_on_the_results": {"notes": ["By their coarse meshes of k-points, the list's energies can be several meV off.", "Spins are parallel out to 7.77 Å, and opposed in all of the Cr–Cr pairs at 8.49 Å and in all at 9.44 Å. The spins form (001) layers 1.7 to 7.8 Å apart, two up and two down. The pairs that Se bridges at over 140° are Cr–Se–Cr at 4.80 Å (142°), all parallel.", "This is the lowest state found from seven collinear starts. The list's distances and energies, per Cr, are from rougher runs with fewer k-points, on the structure relaxed from parallel spins. With the full k-points, and relaxed only where that promised a gain, this state lies 3.0 meV per Cr below parallel spins. Relaxing this order promised next to no gain, so its structure is the one to which the parallel start relaxed. The list leaves out further states, from +52 up.", "The ground state's bands, in r²SCAN+rVV10, touch or overlap only slightly, and that functional can close a real gap."]}}